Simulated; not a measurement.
{"formula": "Ba5In2Sb", "space_group": "I4/mcm", "property": "Bader charges", "method": {"name": "r²SCAN, with Bader's analysis of an all-electron density by linearised augmented plane waves (LAPW), on the structure that was relaxed by PAW", "program": "The DFT code, after a first analysis in the DFT code", "known_error": "LAPW is used since a first analysis by PAW showed a very flat density between the atoms. There a small change of the density can create, remove or multiply the electrons outside the atoms, and the DFT code warns that even a small error or strain can change an atom's charge by over 1 e. We give no figure for LAPW's own error, and these values are for one functional, one volume and one k-mesh, and for its default basis. A larger basis can still change or remove a faint maximum."}, "notes": ["A Bader charge is not an oxidation state: in a salt it's usually smaller, and in an alloy it also counts how the atoms share the space.", "Our own script averages the atoms' charges, and gives any maximum of the density on a bond between two like atoms of a non-metal or metalloid to those atoms.", "Electrons between the atoms, as in an electride, count as an atom's unless the density has a maximum there.", "The values leave out spin–orbit coupling."], "caution": "The crystal's structure or ground state is in some doubt; see the notes after the results.", "values": {"mean_charges_e": {"Ba": 1.06, "In": -1.58, "Sb": -2.03}, "mean_basin_volumes_Å3": {"Ba": 36.1, "In": 51.4, "Sb": 63.4}, "electrons_outside_the_atoms_per_formula_unit": 0.09}, "structure": {"cell": {"a": 9.25, "c": 16.324}, "sites": [["Ba", "4c", 0, 0, 0], ["Ba", "16l", 0.1775, 0.6775, 0.1467], ["In", "8h", 0.3889, 0.8889, 0], ["Sb", "4a", 0, 0, 0.25]], "relaxed_in": "r²SCAN", "starting_structure": "a calculated one from the Alexandria database"}, "ground_state": {"method": "r²SCAN", "program": "dft", "energy_above_hull_meV_per_atom": 16, "magnetic_order": "ferromagnetic", "kind_of_order_is_decided_in_this_method": false}, "notes_on_the_results": {"notes": ["The density has maxima away from the nuclei, whose 0.09 electrons per formula unit belong to no atom.", "Those maxima are faint: on the way to a nearby nucleus the density falls by at most 0.89%. The charges of a formula unit's atoms add up to the electrons outside the atoms, and so depend on them too.", "No other run in this record confirms LAPW's figures.", "The LAPW run was spin-polarised, and its cell of 16 atoms ended with an absolute magnetisation of 4.51 μB, for the first analysis's 4.50. Its warning lost_moment compares with the moments that it began with.", "The remaining notes are on the crystal's structure and ground state.", "The magnetic order is undecided, since the lowest states are too close to rank with confidence. DFT often gives a metal weak moments that the real one lacks, so this one's may not be real."]}, "run_times": {"this_property": ["r²SCAN single point with Bader charges (16 atoms, 147 k-points, spin-polarised): 60 s on 16 vCPUs (AMD EPYC).", "r²SCAN all-electron LAPW single point with Bader charges (16 atoms, 147 k-points, spin-polarised): 5.0 min on 16 vCPUs (Intel Xeon).", "Together these used 96 vCPU-minutes."]}}